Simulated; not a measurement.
{"formula": "PdAuAl", "space_group": "P-1", "property": "electric field gradients and quadrupole couplings", "method": {"name": "r²SCAN", "program": "our DFT code", "known_error": "These runs use's own PAW data, which differ from the ground state's."}, "notes": ["The gradients are for atoms at rest. Vzz is the tensor's principal value of largest size. A coupling is the size of eQVzz/h, for the isotope's tabulated quadrupole moment Q (Stone, IAEA, INDC(NDS)-0833, 2021).", "Spin–orbit coupling is left out, which can move the gradients at and beside Au. In our tests it moved some heavy elements' by next to nothing, and Bi's in Bi₂Se₃ by over half."], "caution": "Some of these results are doubtful; see the notes after them.", "structure": {"cell": {"a": 4.391, "b": 4.965, "c": 5.177, "alpha": 102.17, "beta": 114.12, "gamma": 104.9}, "sites": [["Pd", "2i", 0.2099, 0.2358, 0.2852], ["Au", "2i", 0.4787, 0.7728, 0.1156], ["Al", "2i", 0.1046, 0.7277, 0.3902]], "relaxed_in": "r²SCAN", "starting_structure": "a calculated one from the Alexandria database"}, "values": {"sites": {"Pd": {"Vzz_1e21_V_per_m2": -5.05, "asymmetry": 0.12, "isotope": "105Pd", "quadrupole_coupling_size_MHz": 80.7, "highest_NQR_line_MHz": 24.1}, "Au": {"Vzz_1e21_V_per_m2": -11.9, "asymmetry": 0.72, "Vzz_axis": "at 82° to its shortest bond (to Al)", "isotope": "197Au", "quadrupole_coupling_size_MHz": 157, "highest_NQR_line_MHz": 85.1}, "Al": {"Vzz_1e21_V_per_m2": -1.82, "asymmetry": 0.88, "isotope": "27Al", "quadrupole_coupling_size_MHz": 6.45, "highest_NQR_line_MHz": 1.74}}}, "ground_state": {"method": "r²SCAN", "program": "our DFT code", "energy_above_hull_meV_per_atom": 69, "magnetic_order": "none"}, "notes_on_the_results": {"notes": ["By Löwdin's projections in our DFT code, Au's d orbitals hold 9.64 electrons, and dxy + dx²−y² − (dxz + dyz)/2 − dz² is −0.02, with z along the axis of Vzz. These counts move charge from anions to cations, so they compare only between sites with like neighbours, and to about 0.03 electron. A positive imbalance makes Vzz more positive, but uneven p orbitals, which aren't counted, often outweigh it.", "The gradient at Pd is what is left of large parts that cancel. In our repeats of gradients over 0.3 × 10²¹ V/m² that passed our other checks, our DFT code's and VASP's sizes differed by over a quarter at 3 of 36 sites of Pd.", "The gradient at Au is less sure than the known error says. Those of linear gold(I) were 11 to 38% too small, and those of square-planar gold(III) up to 1.9 mm/s off, most of all where the measured one is near zero.", "At Pd and Al, a coarser mesh of k-points may change the gradient by up to a quarter, or by 0.04 × 10²¹ V/m² where it is small.", "Where the asymmetry is near 1, Vzz's sign and axis say little.", "The remaining notes are on the crystal's structure and ground state.", "The crystal lies 69 meV per atom above another structure of this formula, one built by analogy with a form of PdAuGa, in space group P-62m."]}, "run_times": {"this_property": ["Our DFT code, r²SCAN single point with electric field gradients (6 atoms, 4,480 k-points): 2.1 min on 16 vCPUs (Intel Xeon).", "Our DFT code, r²SCAN single point with electric field gradients on a coarser k-mesh as a check (6 atoms, 2,112 k-points): 1.9 min on 4 vCPUs (Intel Xeon).", "Our DFT code, r²SCAN single point (6 atoms, 990 k-points): 21 s on 16 vCPUs (Intel Xeon).", "Together these used 47 vCPU-minutes."]}}